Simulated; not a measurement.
{"formula": "NaAgSnCl4", "space_group": "Imma", "property": "relaxed structure and formation energy", "method": {"name": "r²SCAN+rVV10", "program": "dft"}, "notes": ["A learned potential took the relaxation's first steps, and DFT finished it. No distortion of lower symmetry was looked for, except any that an order of spins or orbitals brings, so the crystal may be unstable against one.", "The values with spin–orbit coupling rest on a further run, with no atom moved. All the others leave it out.", "The hull is built from a list of measured and predicted phases of these elements, in the same method. Most of those were relaxed by a learned potential and then loosely by DFT, which in a few left the potential's cell as it was.", "In our tests the cohesive energies of 22 transition metals missed by 0.4 eV per atom on average, and a compound carries its elements' errors in proportion.", "A label such as Cl1 counts that element's sites, in the structure's order.", "The formation energy is relative to bcc Na, fcc Ag, grey Sn and Cl₂ molecules.", "Our list of phases has no other structure of this formula, so none was compared.", "r²SCAN+rVV10 puts Cu's and Ag's filled d levels too high, so such a compound's gap is typically 1 to 2 eV too narrow, and can close."], "values": {"formation_energy_eV_per_atom": -1.27, "energy_above_hull_meV_per_atom": 62, "cohesive_energy_eV_per_atom": 3.13, "band_gap_eV": 2.89, "gap_is_direct": false, "least_direct_gap_eV": 3.05, "density_g_per_cm3": 3.49, "volume_Å3_per_atom": 26.63, "magnetic_order": "none", "formation_energy_with_spin_orbit_eV_per_atom": -1.264, "band_gap_with_spin_orbit_eV": 2.84, "least_direct_gap_with_spin_orbit_eV": 3.0, "dimensions_of_bonding": 3, "is_polar": false, "nearest_neighbours_Å": {"Ag–Cl": 2.53, "Na–Cl": 2.75, "Sn–Cl": 2.81}, "neighbours": {"Na": "6 Cl (4 at 2.75 and 2 at 2.80 Å) [NaCl₆ octahedron]", "Ag": "4 Cl (2 at 2.53 and 2 at 2.65 Å) [AgCl₄ tetrahedron, angles 99 to 128°]", "Sn": "6 Cl (2 at 2.81 and 4 at 2.86 Å) [SnCl₆ octahedron, angles 86 to 94°]", "Cl1": "1 Ag at 2.53 Å, 2 Na at 2.75 Å and 1 Sn at 2.81 Å", "Cl2": "1 Ag at 2.65 Å, 1 Na at 2.80 Å and 2 Sn at 2.86 Å"}, "shortest_distances_of_other_pairs_Å": {"Na–Na": 3.96}, "lowest_mixture_of_other_formulas": [{"formula": "Na2SnCl6", "space_group": "P2_1/c", "share_of_atoms": 0.429, "formation_energy_eV_per_atom": -1.663, "structure_is_by_analogy": true}, {"formula": "NaSn2Cl5", "space_group": "Pnnm", "share_of_atoms": 0.381, "formation_energy_eV_per_atom": -1.456, "structure_is_from": "the Materials Project"}, {"formula": "AgCl", "space_group": "Fm-3m", "share_of_atoms": 0.095, "formation_energy_eV_per_atom": -0.673, "structure_is_from": "the Materials Project"}, {"formula": "Ag", "share_of_atoms": 0.095}], "energy_above_that_mixture_meV_per_atom": 62}, "structure": {"cell": {"a": 7.913, "b": 8.373, "c": 11.255}, "sites": [["Na", "4c", 0.25, 0.25, 0.25], ["Ag", "4e", 0, 0.25, 0.6527], ["Sn", "4a", 0, 0, 0], ["Cl", "8h", 0, 0.0216, 0.2491], ["Cl", "8i", 0.2461, 0.25, 0.001]], "relaxed_in": "r²SCAN+rVV10", "before_relaxation": {"source": "a calculated one from the Alexandria database", "space_group": "Imma", "cell": {"a": 8.156, "b": 8.363, "c": 11.64}, "sites": [["Na", "4c", 0.25, 0.25, 0.25], ["Ag", "4e", 0, 0.25, 0.6432], ["Sn", "4a", 0, 0, 0], ["Cl", "8h", 0, 0.0164, 0.2435], ["Cl", "8i", 0.2447, 0.25, 0.003]]}}, "notes_on_the_results": {"notes": ["Through its 6 Cl, Na shares edges with 2 Na and 4 Sn, and corners with 6 Ag. Through its 4 Cl, Ag shares corners with 6 Na and 6 Sn. Through its 6 Cl, Sn shares edges with 4 Na and 2 Sn, and corners with 6 Ag.", "No moments survive from a start with parallel spins.", "The band gap is indirect, from a point near k = (0.1, 0.2, 1) to the zone-boundary point k = (0.5, 0, 0.5). The least direct gap lies at the zone-boundary point k = (0.5, 0, 0.5). Here k is in the reciprocal axes of the conventional cell."], "on_the_method": {"known_error": "On compounds with a large volume per atom in our tests, it missed measured formation enthalpies by 0.06 eV per atom and volumes by 1.7% on average. Its competing phases and elements may have used any of our builds. Put on one zero, their energies agreed within 0.13 meV per atom in nine of ten, but about one magnetic run in fifty ended in another state."}}, "run_times": {"relaxation_and_ground_state": ["The learned potential PET-MAD, first guess at the structure, which DFT may not use (14 atoms): 12 s on 4 vCPUs (AMD EPYC).", "r²SCAN+rVV10 single point, 2 runs (14 atoms): 6 s (16 k-points) and 26 s (3×3×3 k-mesh, spin-polarised) on 4 vCPUs (Intel Xeon).", "r²SCAN+rVV10 single point (14 atoms, 5×5×5 k-mesh): 8 s on 16 vCPUs (Intel Xeon).", "r²SCAN+rVV10 relaxation (14 atoms, 3×3×3 k-mesh, 6 steps): 5 s on 16 vCPUs (AMD EPYC).", "r²SCAN+rVV10 single point with band energies, 3 runs (14 atoms, 3×3×3 k-mesh): from 4 s (bands at 43 k-points) to 12 s (bands at 44 k-points) on 16 vCPUs, summing to 25 s.", "r²SCAN+rVV10+SOC single point with band energies (14 atoms, 16 k-points, bands at 10 k-points): 11 s on 16 vCPUs (Intel Xeon).", "Together these used 16 vCPU-minutes."]}}